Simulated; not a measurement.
{"material": "amorphous SiO₂/largely crystalline HfO₂ with an oxide layer of 50% Be and 50% Sn", "family": "dipole layers between amorphous silica and largely crystalline hafnia", "design": {"dopant": "Sn", "codopant": "Be", "share": 50}, "added_cations_1e14_per_cm2": {"Be": 3.63, "Sn": 3.63}, "method": "Learned potentials made this structure. NEP89 quenched the two films, and PET-MAD relaxed them, and then, with every mass set to 25 u, melted the middle of the stack at 5000 K, held it at 3200 K for 4.5 ps, cooled it to 1400 K in 9 ps and then to 100 K, and relaxed it. r²SCAN at 500 eV (PAW, Γ point, dipole correction) then relaxed it for up to 12 steps, towards 0.12 eV/Å. Atoms tagged 0 stayed where the potentials put them, and those tagged 2 moved as one body. The undoped stacks' and crystalline oxides' values were calculated beforehand in the DFT code, with the same PAW files. A threshold shift is the vacuum step of a blank, which is the same stack with a layer of HfO₂, less this stack's.", "check_against_measurements": "This method missed its check: for six elements, differences between mean shifts were 0.32 V off, where 0.25 was allowed and predicting no change gives 0.44. That supports a large change's direction, and not its size. The other quantities are unchecked. No measured shift was compared for Be. No measured shift was compared for Sn.", "limits": "There is no silicon channel, gate metal or fixed charge, and the layer was put at the interface by hand. The potentials have no explicit long-range electrostatics. PET-MAD's energies favour large dipoles more than r²SCAN's do, so it probably exaggerates differences between layers. The slab's free faces can set its gap. The melt's height is fixed by an assumed volume for each oxide, which the added thickness mostly repeats.", "note": "This is one small glass. Its step scatters from glass to glass by 0.6 to 1.2 V, depending on the layer, so only the mean of many is a prediction. A state's shares are as the DFT code divides it among the atoms, and another division would give other shares.", "zero_of_the_shifts": "The blank only adds HfO₂ to HfO₂, which should shift nothing, yet its vacuum step lies 0.26 ± 0.05 V from that of the stack with no layer, for an unknown cause. So the zero of these shifts is unsure by about that much, and those from the blank were mostly more negative than the measured ones.", "threshold_shift_of_all_cells_V": {"mean": -0.002, "standard_error": 0.074, "cells": 120, "mean_from_the_stack_with_no_layer": 0.257}, "r2SCAN": {"vacuum_step_hafnia_less_silica_eV": -1.922, "slab_gap_eV": 3.547, "highest_filled_state_shares": {"O": 0.95, "Si": 0.0, "Hf": 0.05, "Be": 0.0, "Sn": 0.0}, "lowest_empty_state_shares": {"O": 0.58, "Si": 0.04, "Hf": 0.03, "Be": 0.01, "Sn": 0.34}, "threshold_shift_V": 0.429, "largest_force_left_eV_per_angstrom": 0.061, "dopants": {"Be": {"effective_coordination_number": 2.77, "oxygen_bond_angstrom": 1.537, "share_of_its_oxygens_on_Si": 0.55, "share_of_its_oxygens_on_Hf": 0.64}, "Sn": {"effective_coordination_number": 4.39, "oxygen_bond_angstrom": 1.98, "share_of_its_oxygens_on_Si": 0.53, "share_of_its_oxygens_on_Hf": 0.53}}, "Si_O_Si_bridges": 37, "oxygens_on_one_Si": 22, "O_O_bonds": 0}, "HSE06_on_that_structure": {"vacuum_step_hafnia_less_silica_eV": -2.003, "slab_gap_eV": 4.62}, "structure_from_the_learned_potentials": {"cell_angstrom": [10.5, 10.5, 29.0], "elements": "O Si Si O O Si Si O O Si O O Si O O O O O Si O O O O O O O O O Si O O Si O O O Si Si O O O Si O O O Si O O Si O O Si Si Si O Si O O O O Si O O Si Si Si O Si Si O O O O Hf Hf O Hf Hf O O O Hf Hf O O O O O O O O O O Hf O O O Hf Hf Hf O O O O O O Hf O Hf O O O O O O O O O Hf Hf Hf O O O Hf O O O Hf O O Hf Hf Hf O O Hf O O Hf O O Hf O Hf Be O O O O O O Be O Sn Sn O O Sn Be O O O Be Sn", "tags": "10001011111010010011000010101010111011110000100001011100011010100010011012111211221212221212222112122111222112121122222121111112121121222211112211111111111111111111", "positions_angstrom": [[10.119, 0.041, 10.266], [2.773, 7.508, 6.378], [5.548, 6.995, 7.182], [3.584, 1.217, 8.123], [1.25, 3.472, 13.905], [3.217, 6.475, 8.888], [9.771, 5.62, 10.944], [5.306, 6.643, 16.199], [2.51, 1.502, 10.512], [8.736, 10.479, 11.13], [7.613, 2.604, 9.552], [2.497, 7.604, 7.978], [0.05, 4.501, 13.714], [8.548, 8.969, 6.22], [0.393, 4.509, 6.957], [4.351, 9.398, 17.67], [6.854, 7.806, 7.694], [10.115, 5.268, 9.32], [3.857, 1.106, 9.714], [4.27, 10.079, 10.176], [9.142, 8.653, 8.79], [6.147, 5.694, 6.421], [2.276, 0.732, 5.991], [8.913, 0.657, 7.757], [10.016, 4.496, 12.156], [10.33, 0.14, 5.613], [9.313, 4.147, 14.784], [8.212, 4.478, 7.664], [7.704, 4.26, 14.479], [4.796, 1.503, 5.841], [0.462, 6.652, 11.475], [2.027, 4.667, 6.91], [2.968, 6.767, 10.462], [2.465, 1.223, 13.303], [5.046, 2.117, 10.129], [0.05, 9.358, 9.211], [6.09, 3.279, 9.716], [8.645, 9.154, 12.059], [7.555, 5.564, 13.582], [0.63, 5.973, 14.204], [6.69, 4.342, 7.121], [7.545, 0.778, 5.497], [4.416, 7.71, 6.226], [2.776, 3.269, 6.501], [7.596, 1.386, 13.317], [5.593, 3.934, 8.264], [2.401, 5.958, 5.943], [9.656, 5.201, 7.772], [9.346, 6.672, 7.161], [8.68, 1.296, 12.092], [8.824, 0.057, 6.225], [4.152, 1.551, 15.873], [8.109, 8.217, 16.594], [1.152, 8.567, 10.022], [1.202, 10.078, 6.318], [2.55, 5.073, 8.399], [4.798, 6.534, 8.542], [2.863, 0.504, 15.87], [6.025, 4.391, 10.849], [6.364, 1.635, 6.254], [2.498, 8.49, 12.269], [6.475, 1.238, 7.836], [1.433, 6.585, 15.463], [3.366, 1.736, 6.608], [7.773, 1.135, 8.82], [0.888, 9.844, 7.909], [1.706, 7.582, 11.126], [8.456, 7.984, 7.486], [6.737, 3.186, 6.009], [6.565, 4.395, 15.722], [7.571, 0.051, 10.001], [1.851, 8.677, 5.725], [6.412, 5.431, 17.724], [4.535, 2.103, 23.077], [6.24, 4.509, 19.685], [9.866, 0.303, 18.176], [0.95, 8.356, 19.422], [2.784, 0.954, 23.501], [8.272, 0.58, 14.576], [1.015, 4.347, 17.922], [2.782, 10.02, 21.974], [6.287, 10.019, 21.972], [4.366, 9.578, 13.661], [4.534, 3.356, 21.496], [5.602, 7.112, 18.563], [6.287, 8.646, 23.442], [9.785, 8.645, 23.454], [8.046, 8.608, 21.491], [9.197, 9.248, 17.101], [2.782, 6.207, 23.503], [6.001, 9.814, 19.694], [4.535, 0.631, 21.686], [9.782, 4.765, 21.978], [8.034, 5.884, 21.683], [6.286, 0.954, 23.5], [2.781, 9.708, 19.844], [9.773, 5.562, 18.079], [4.534, 7.353, 23.074], [2.33, 9.713, 14.241], [1.026, 8.607, 21.491], [8.037, 3.358, 21.494], [10.003, 9.779, 19.845], [0.559, 6.605, 16.818], [6.28, 0.553, 12.882], [1.034, 0.635, 21.685], [2.781, 4.767, 21.981], [4.533, 5.881, 21.688], [0.969, 2.967, 19.425], [8.089, 6.72, 17.308], [6.286, 3.395, 23.448], [2.828, 1.918, 19.504], [8.037, 0.634, 21.682], [1.158, 9.543, 17.815], [4.467, 4.461, 17.7], [1.033, 3.356, 21.498], [2.78, 8.647, 23.442], [6.284, 6.206, 23.501], [8.037, 2.101, 23.076], [6.284, 4.768, 21.978], [4.644, 5.074, 15.114], [4.536, 8.606, 21.491], [8.124, 4.231, 17.894], [2.732, 7.219, 18.948], [6.154, 0.297, 17.972], [0.444, 9.842, 13.928], [9.739, 1.889, 19.617], [9.784, 4.379, 19.833], [8.036, 7.353, 23.074], [0.975, 1.558, 17.834], [9.78, 3.393, 23.452], [2.638, 0.36, 18.084], [4.507, 3.133, 19.375], [1.031, 7.354, 23.075], [10.146, 6.945, 19.353], [9.781, 6.202, 23.503], [9.785, 10.015, 21.976], [9.784, 0.95, 23.503], [1.032, 5.882, 21.687], [4.458, 8.422, 19.461], [2.725, 5.594, 15.914], [6.138, 1.943, 19.384], [8.001, 2.901, 19.402], [2.784, 3.396, 23.453], [1.034, 2.1, 23.08], [5.405, 7.987, 17.041], [8.275, 6.163, 10.973], [4.421, 1.664, 17.518], [4.875, 5.535, 13.32], [7.981, 1.13, 17.921], [7.245, 2.904, 13.714], [5.487, 0.784, 15.444], [2.392, 2.569, 14.13], [5.86, 7.691, 11.458], [4.492, 8.973, 11.755], [2.682, 5.48, 18.0], [2.828, 4.481, 19.815], [3.718, 2.915, 15.084], [9.083, 9.4, 13.952], [5.457, 0.108, 14.043], [8.33, 7.959, 15.003], [6.663, 8.954, 16.884], [2.136, 7.994, 15.16], [2.187, 1.453, 11.89], [6.509, 5.906, 11.962]]}, "structure_after_r2SCAN": {"cell_angstrom": [10.5, 10.5, 29.0], "elements": "O Si Si O O Si Si O O Si O O Si O O O O O Si O O O O O O O O O Si O O Si O O O Si Si O O O Si O O O Si O O Si O O Si Si Si O Si O O O O Si O O Si Si Si O Si Si O O O O Hf Hf O Hf Hf O O O Hf Hf O O O O O O O O O O Hf O O O Hf Hf Hf O O O O O O Hf O Hf O O O O O O O O O Hf Hf Hf O O O Hf O O O Hf O O Hf Hf Hf O O Hf O O Hf O O Hf O Hf Be O O O O O O Be O Sn Sn O O Sn Be O O O Be Sn", "tags": "10001011111010010011000010101010111011110000100001011100011010100010011012111211221212221212222112122111222112121122222121111112121121222211112211111111111111111111", "positions_angstrom": [[10.172, 0.049, 10.259], [2.773, 7.508, 6.378], [5.548, 6.995, 7.182], [3.584, 1.217, 8.123], [1.207, 3.303, 13.802], [3.217, 6.475, 8.888], [9.752, 5.56, 10.926], [5.242, 6.397, 16.023], [2.48, 1.512, 10.472], [8.78, 10.442, 11.101], [7.613, 2.594, 9.553], [2.497, 7.604, 7.978], [0.007, 4.338, 13.634], [8.548, 8.969, 6.22], [0.393, 4.509, 6.957], [4.302, 9.071, 17.459], [6.854, 7.806, 7.694], [10.115, 5.268, 9.32], [3.834, 1.093, 9.706], [4.203, 10.042, 10.139], [9.142, 8.653, 8.79], [6.147, 5.694, 6.421], [2.276, 0.732, 5.991], [8.913, 0.657, 7.757], [9.97, 4.384, 12.085], [10.33, 0.14, 5.613], [9.273, 3.974, 14.714], [8.212, 4.478, 7.664], [7.669, 4.094, 14.377], [4.796, 1.503, 5.841], [0.45, 6.562, 11.491], [2.027, 4.667, 6.91], [2.971, 6.755, 10.463], [2.326, 1.008, 13.22], [5.049, 2.066, 10.126], [0.05, 9.358, 9.211], [6.078, 3.24, 9.697], [8.725, 9.096, 11.992], [7.54, 5.421, 13.522], [0.566, 5.81, 14.131], [6.69, 4.342, 7.121], [7.545, 0.778, 5.497], [4.416, 7.71, 6.226], [2.776, 3.269, 6.501], [7.622, 1.261, 13.265], [5.593, 3.934, 8.264], [2.401, 5.958, 5.943], [9.656, 5.201, 7.772], [9.346, 6.672, 7.161], [8.741, 1.24, 12.076], [8.824, 0.057, 6.225], [4.14, 1.316, 15.732], [8.036, 7.905, 16.354], [1.099, 8.484, 10.0], [1.202, 10.078, 6.318], [2.55, 5.073, 8.399], [4.798, 6.534, 8.542], [2.87, 0.257, 15.732], [6.003, 4.339, 10.834], [6.364, 1.635, 6.254], [2.444, 8.438, 12.219], [6.475, 1.238, 7.836], [1.44, 6.38, 15.356], [3.366, 1.736, 6.608], [7.773, 1.135, 8.82], [0.888, 9.844, 7.909], [1.657, 7.51, 11.102], [8.456, 7.984, 7.486], [6.737, 3.186, 6.009], [6.502, 4.166, 15.584], [7.602, 0.04, 9.992], [1.851, 8.677, 5.725], [6.358, 5.133, 17.552], [4.462, 1.674, 22.849], [6.162, 4.137, 19.481], [9.821, -0.056, 17.938], [0.876, 7.966, 19.175], [2.71, 0.525, 23.273], [8.312, 0.495, 14.54], [0.95, 3.986, 17.678], [2.708, 9.591, 21.746], [6.214, 9.59, 21.744], [4.366, 9.448, 13.542], [4.461, 2.926, 21.267], [5.58, 6.802, 18.382], [6.213, 8.217, 23.214], [9.712, 8.216, 23.225], [7.972, 8.178, 21.262], [9.189, 8.923, 16.765], [2.709, 5.778, 23.274], [5.928, 9.453, 19.495], [4.461, 0.202, 21.458], [9.709, 4.336, 21.75], [7.961, 5.454, 21.454], [6.212, 0.525, 23.272], [2.701, 9.321, 19.625], [9.722, 5.216, 17.867], [4.461, 6.924, 22.846], [2.3, 9.492, 14.135], [0.953, 8.178, 21.262], [7.964, 2.928, 21.265], [9.928, 9.375, 19.587], [0.609, 6.361, 16.748], [6.362, 0.365, 12.807], [0.96, 0.205, 21.457], [2.708, 4.337, 21.752], [4.46, 5.452, 21.459], [0.91, 2.591, 19.19], [8.063, 6.402, 17.043], [6.213, 2.966, 23.22], [2.767, 1.542, 19.302], [7.963, 0.205, 21.454], [1.113, 9.196, 17.596], [4.413, 4.163, 17.5], [0.96, 2.927, 21.27], [2.707, 8.217, 23.214], [6.211, 5.776, 23.273], [7.963, 1.672, 22.848], [6.211, 4.338, 21.749], [4.597, 4.864, 14.937], [4.462, 8.177, 21.262], [8.061, 3.915, 17.706], [2.687, 6.838, 18.758], [6.1, -0.019, 17.794], [0.398, 9.574, 14.031], [9.691, 1.501, 19.397], [9.731, 3.984, 19.596], [7.963, 6.924, 22.845], [0.921, 1.205, 17.608], [9.707, 2.964, 23.224], [2.583, 0.011, 17.888], [4.46, 2.775, 19.153], [0.958, 6.925, 22.846], [10.052, 6.558, 19.182], [9.708, 5.772, 23.274], [9.711, 9.586, 21.748], [9.711, 0.521, 23.275], [0.959, 5.453, 21.458], [4.388, 8.073, 19.248], [2.681, 5.305, 15.736], [6.096, 1.583, 19.209], [7.961, 2.526, 19.176], [2.711, 2.967, 23.225], [0.96, 1.671, 22.852], [5.354, 7.716, 16.859], [8.267, 6.134, 10.955], [4.385, 1.396, 17.372], [4.833, 5.436, 13.183], [7.931, 0.788, 17.72], [7.191, 2.766, 13.594], [5.498, 0.567, 15.336], [2.315, 2.35, 14.036], [5.88, 7.642, 11.422], [4.452, 8.86, 11.642], [2.609, 5.118, 17.796], [2.739, 4.089, 19.585], [3.678, 2.662, 14.935], [9.024, 9.268, 13.919], [5.495, -0.089, 13.931], [8.119, 7.763, 14.735], [6.632, 8.651, 16.75], [2.208, 7.747, 15.053], [2.065, 1.315, 11.815], [6.508, 5.849, 11.919]]}, "run_times": ["melt and quench of 2 cells with the learned potential PET-MAD, 64 runs (164 atoms): 2,167 to 7,486 s each on 4 vCPUs (AMD EPYC, Intel Xeon).", "r²SCAN relaxation, 128 runs (164 atoms): 135 to 988 s each on 16 vCPUs (AMD EPYC, Intel Xeon).", "HSE06 single point, 4 runs (164 atoms): 730 to 1,393 s each on 16 vCPUs (AMD EPYC, Intel Xeon)."]}